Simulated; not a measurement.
{"formula": "MgCu3Al9", "space_group": "C2/m", "property": "electric field gradients and quadrupole couplings", "method": {"name": "r²SCAN", "program": "dft", "known_error": "In our tests on 74 crystals, 83 quadrupole couplings of various elements lay typically 10% from the measured ones, and within 25% four times in five, though small ones can be far off."}, "caution": "Some of these results are doubtful; see the notes after them.", "values": {"sites": null}, "structure": {"cell": {"a": 4.95, "b": 12.744, "c": 6.765, "beta": 110.29}, "sites": [["Mg", "2a", 0, 0, 0], ["Cu", "2d", 0, 0.5, 0.5], ["Cu", "4e", 0.25, 0.25, 0], ["Al", "2c", 0, 0, 0.5], ["Al", "8j", 0.0992, 0.3908, 0.211], ["Al", "8j", 0.1674, 0.1787, 0.3439]], "relaxed_in": "r²SCAN", "starting_structure": "a calculated one from the Alexandria database"}, "ground_state": {"method": "r²SCAN", "program": "dft", "energy_above_hull_meV_per_atom": 84, "magnetic_order": "none"}, "notes_on_the_results": {"notes": ["The gradients are for atoms at rest. Vzz is the tensor's principal value of largest size, in 10²¹ V/m², and η its asymmetry. C_Q is the size of eQVzz/h, for ⁶³Cu, which has spin 3/2 and Q = −220 mb (Stone, IAEA, INDC(NDS)-0833, 2021). A site's number counts its element's sites in the structure's order. None is given as a value, since a gradient at Cu didn't settle.", "The gradient at Cu1 didn't settle, since its Vzz of about +0.59 changes by 0.21 on a coarser mesh of k-points.", "At Cu2, Vzz = −2.68 along a (towards a neighbouring Cu) and η = 0.35, so ⁶³Cu has C_Q = 14.2 MHz and its NQR line at 7.26 MHz.", "By Löwdin's projections, Cu2's d orbitals hold 9.70 electrons, and dxy + dx²−y² − (dxz + dyz)/2 − dz² is −0.02, with z along the axis of Vzz. These counts move charge from anions to cations, so they compare only between sites with like neighbours, and to about 0.03 electron. A positive imbalance makes Vzz more positive, but uneven p orbitals, which aren't counted, often outweigh it.", "Vzz at other sites: Mg −0.74, Al1 −1.11, Al2 +1.45, Al3 +0.67 (with η = 0.83, so of unsure sign).", "At another element's site that isn't called unsure, a coarser mesh of k-points may change the gradient by up to a quarter, or by 0.04 × 10²¹ V/m² where it is small."]}, "run_times": {"this_property": ["r²SCAN single point with electric field gradients, 2 runs (13 atoms): 12 s (450 k-points) and 18 s (1,029 k-points) on 16 vCPUs (AMD EPYC).", "r²SCAN single point (13 atoms, 450 k-points): 12 s on 16 vCPUs (AMD EPYC).", "Together these used 11 vCPU-minutes."]}}